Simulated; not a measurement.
{"step": "Ta(NH3)Cp2* → Ta(NH2)Cp2* + H*", "abbreviations": {"Cp": "cyclopentadienyl, C5H5"}, "face": "ε-TaN(10-11)", "about": "Part of a network of reactions for the thermal atomic layer deposition of TaN on itself. The slab was cut from the crystal at rev-vdW-DF2's lattice (a = 5.210, c = 2.913 Å), and is 9.2 Å thick, with its lowest 58% of atoms held and N outermost. In rev-vdW-DF2 it had the lowest surface energy of 12 endings with the film's own formula, of 4 low-index faces that aren't polar, each in its smallest cell. In rev-vdW-DF2's tests of this slab with Cl, CO and an adatom, a finer k-mesh than the energies' moved an energy of adsorption by up to 0.02 eV (0.7%), a wider cell (where the site was the same) by 0.006 eV (0.3%), and more held layers by 0.03 eV (1.1%), where the percentages are of those energies' mean size. Vibrations are taken on a rigid slab, so by the reduced mass the stretch of a bond to one of its N, other than H's, can be a quarter or more too low. The film is taken to be this form of the crystal, though it may grow in another, or be amorphous.", "method": "Plane-wave PAW DFT in our DFT code. rev-vdW-DF2 made the structures and vibrations, from starts that learned potentials proposed, and r²SCAN+rVV10, optB88-vdW and RPBE are single points on those structures. optB88-vdW is close kin to rev-vdW-DF2, so their agreement shows little, and RPBE has no dispersion, so it binds large fragments too weakly. A star marks what is adsorbed. Each fragment is alone in its cell on a clean face, where a film that grows is crowded and rough. Energies are electronic, with no zero-point energy unless they say so. The slab is Ta84N84, with its lowest 98 atoms held, in a cell of 1.96 nm² by 25 Å, with a dipole correction. Its k-mesh is 2×2 shifted for structures and 2×2 shifted for energies, which are extrapolated from a Gaussian smearing of 0.2 eV. Each energy had a search for lower electronic states. rev-vdW-DF2's also tested for a magnet, and the other methods have spin only where it found one. Wavenumbers are with the slab held still, so by the reduced mass the stretch of a bond to one of its atoms is too low, by up to about half where that atom is much the lighter. Reactants and products are each at their lowest found, and apart, from runs that aren't among those timed here. Atoms count as bonded within 1.22 times the sum of their covalent radii plus 0.1 Å, and hollows of different stacking aren't told apart.", "search": "The learned potential PET-MAD began 18 scans and 40 guesses with the bonds half made, and refined the lowest, which it also tried at 24 other places. Another learned potential climbed from 32 copies of the lowest tops. DFT tried 3 of the lowest paths, and a lower one may exist. Moves between sites and conformers are taken to be faster than the step. One calculator jumped between all these structures, which is the likely cause of any warning on its trajectory's energy.", "known_errors": ["Against 15 barriers of small molecules on Ru, Rh, Ir and NiAl, derived from measurements (three are those of functionals that match molecular beams, one of them RPBE), the mean absolute error was 0.41 eV (46% of the mean size) in rev-vdW-DF2, 0.50 (55%) in r²SCAN+rVV10, 0.35 (39%) in optB88-vdW and 0.16 (18%) in RPBE. On average rev-vdW-DF2 put the 7 from the gas 0.56 eV (77%) too low, the 5 splittings on the surface 0.29 eV (31%) too low and the 3 recombinations 0.28 eV (22%) too high. In rev-vdW-DF2, 29 differences between them of over 0.2 eV (0.87 on average) were 58% off, and 86% had the right sign. So rev-vdW-DF2 missed our pass mark (0.2 eV and 25%, with differences under 50% off and 85% right in sign). RPBE met it. Trends between faces are barely tested. No measured case had a halogen, a precursor or a large ligand, or was on Mo or a silicide.", "In all 26 whole reactions that were checked against tabulated enthalpies (of metal halides, carbonyls and RuO₄), all four methods put the way from the gaseous precursor to the film too far uphill, by a mean 1.6 to 1.9 eV a molecule (47% to 57% of the mean size). Their spread doesn't show this error, and how it's shared among the steps is unknown.", "A random 162 steps were searched again on PET-MAD alone, about three times as hard and from another seed. In rev-vdW-DF2 its top was over 0.1 eV lower (about 14% of a typical barrier) in 24, and that much higher in 11. Only 10 of the lower ones were converged saddles that lead to the products, and those were at most 0.5 eV lower.", "As a test of the program alone, VASP made r²SCAN+rVV10 single points on the same structures for 1099 steps of smaller fragments without spin. Its barriers differed from our DFT code's by a mean 0.004 eV (0.6% of their mean size), and by at most 0.03."], "outcome": "The top is a saddle that was converged on DFT's forces, with a negative curvature along its mode. DFT relaxations from its two sides gave the structures before and after it. Those could stop at 0.05 eV/Å, so either may be a shelf and no true minimum.", "top_above_the_reactants_eV": {"rev-vdW-DF2": 0.79, "r²SCAN+rVV10": 0.81, "optB88-vdW": 0.82, "RPBE": 0.89, "range": "0.10 eV, 12% of their mean size (0.03 eV without RPBE)"}, "reaction_energy_eV": {"rev-vdW-DF2": -1.17, "r²SCAN+rVV10": -1.15, "optB88-vdW": -1.44, "RPBE": -1.84, "range": "0.69 eV, 49% of their mean size (0.29 eV without RPBE)", "signs": "agree"}, "rates": {"about": "By transition-state theory, at kT/h over the highest in free energy of the top and the two sides, with no tunnelling, diffusion or count of equivalent paths. Where two fragments meet, a constant is per site, and is to be multiplied by both coverages. The adsorbate's atoms vibrate harmonically on a rigid slab, with imaginary modes and those under 50 cm⁻¹ raised to that, which understates the entropy of what is loosely bound.", "°C": [200, 300, 400], "forward": {"rev-vdW-DF2_zero_point_change_to_the_top_eV": -0.17, "rev-vdW-DF2_prefactor_over_the_top_at_300_°C_per_s": "2.8e+12", "log10_rate_constant_per_s": {"rev-vdW-DF2": [5.9, 7.0, 7.9], "r²SCAN+rVV10": [5.6, 6.8, 7.7], "optB88-vdW": [5.5, 6.7, 7.6], "RPBE": [4.7, 6.1, 7.1], "range": [1.2, 0.9, 0.8], "range_without_RPBE": [0.4, 0.3, 0.3]}}, "backward": {"rev-vdW-DF2_zero_point_change_to_the_top_eV": -0.16, "rev-vdW-DF2_prefactor_over_the_top_at_300_°C_per_s": "1.7e+12", "log10_rate_constant_per_s": {"rev-vdW-DF2": [-7.0, -3.6, -1.2], "r²SCAN+rVV10": [-7.0, -3.6, -1.2], "optB88-vdW": [-10.2, -6.2, -3.4], "RPBE": [-15.2, -10.4, -7.0], "range": [8.2, 6.8, 5.8], "range_without_RPBE": [3.2, 2.6, 2.2]}}}, "in_rev-vdW-DF2": {"apart": {"Ta(NH3)Cp2*": "Ta to 2 N and 4 Ta; C to 2 Ta (×2); C to 1 Ta (×4); C to 3 Ta; H to 1 Ta (×2)", "Ta(NH2)Cp2*": "Ta to 1 N and 3 Ta; C to 1 Ta (×2); H to 1 Ta (×2); C to 2 Ta; N to 1 Ta", "H*": "H to 2 Ta"}, "along_the_path": {"before": {"eV_against_the_top_on_the_structures_mesh": -0.78, "parting_N22–H25_Å": 1.03, "bonded": "Ta to 2 N and 4 Ta; C to 2 Ta (×2); C to 1 Ta (×4); C to 3 Ta; H to 1 Ta"}, "top": {"eV_against_the_top_on_the_structures_mesh": 0.0, "parting_N22–H25_Å": 1.4, "bonded": "Ta to 2 N and 4 Ta; C to 2 Ta (×2); C to 1 Ta (×4); C to 3 Ta; H to 1 Ta; H to 1 N and 1 Ta"}, "after": {"eV_against_the_top_on_the_structures_mesh": -1.21, "parting_N22–H25_Å": 2.71, "bonded": "Ta to 2 N and 4 Ta; C to 2 Ta (×2); C to 1 Ta (×4); C to 3 Ta; H to 1 Ta (×2); N to 1 Ta; H to 1 N"}}, "at_the_top": {"bonds_to_the_slab_Å": {"Ta1–N(s)": [2.04, 2.15], "Ta1–Ta(s)": [2.9, 2.97, 3.03, 3.52], "C2–Ta(s)": [2.36, 2.42], "C4–Ta(s)": [2.32], "C8–Ta(s)": [2.37], "C10–Ta(s)": [2.42, 2.65, 2.7], "C12–Ta(s)": [2.77], "C18–Ta(s)": [2.38], "C20–Ta(s)": [2.39, 2.61], "H21–Ta(s)": [2.16], "H25–N(s)": [1.31], "H25–Ta(s)": [2.18]}, "own_bonds_Å": {"Ta1–C4": 2.44, "C2–C4": 1.55, "Ta1–C6": 2.13, "C4–C6": 1.48, "Ta1–C8": 2.5, "C6–C8": 1.49, "C2–C10": 1.52, "C8–C10": 1.5, "Ta1–C12": 2.54, "Ta1–C14": 2.3, "C12–C14": 1.5, "C14–C16": 1.41, "C16–C18": 1.4, "C12–C20": 1.52, "C18–C20": 1.5, "Ta1–N22": 2.28}, "bader_charge_e": -1.02, "bader_charges_e": {"Ta1": 1.93, "C2": -0.43, "C4": -0.41, "C6": -0.29, "C8": -0.33, "C10": -0.38, "C12": -0.33, "C14": -0.24, "C16": -0.01, "C18": -0.25, "C20": -0.39, "N22": -1.22}, "work_function_eV": {"clean": 4.27, "with_it": 3.55}, "d_band_centre_of_the_bonded_atoms_when_clean_eV": 0.93, "largest_move_of_a_slab_atom_Å": 0.18, "wavenumbers_cm-1": "1441i 96 111 141 162 169 186 201 213 232 240 256 292 309 323 340 367 380 429 451 501 538 557 575 614 654 686 694 703 732 753 767 798 812 820 848 858 862 875 892 920 940 947 983 999 1009 1036 1045 1049 1065 1110 1137 1162 1187 1188 1214 1219 1264 1278 1357 1405 1473 1536 2678 2680 2708 2991 3012 3019 3029 3040 3057 3100 3298 3374", "structure_Å": "Ta1 0.00 0.00 1.08; C2 3.31 1.05 0.96; H3 4.14 1.60 1.41; C4 1.97 1.28 1.73; H5 1.90 2.22 2.29; C6 1.63 0.03 2.45; H7 1.66 -0.05 3.55; C8 2.23 -1.01 1.57; H9 2.25 -2.06 1.92; C10 3.45 -0.47 0.90; H11 4.38 -0.87 1.38; C12 -2.26 -1.14 1.33; H13 -3.21 -0.59 1.55; C14 -1.33 -1.22 2.51; H15 -1.35 -0.52 3.36; C16 -0.89 -2.55 2.65; H17 -0.21 -2.88 3.44; C18 -1.45 -3.39 1.68; H19 -1.57 -4.47 1.85; C20 -2.44 -2.59 0.91; H21 -3.47 -2.92 1.20; N22 -1.41 1.66 1.76; H23 -1.86 1.42 2.66; H24 -0.94 2.56 1.92; H25 -2.59 1.91 1.06; Ta(s) -1.39 -0.92 -1.30; Ta(s) -1.73 2.34 -0.90; Ta(s) 1.95 -1.44 -0.74; N(s) -0.28 0.89 -0.86; Ta(s) 1.66 1.92 -0.48; N(s) 0.04 -1.72 -0.01; Ta(s) 4.36 0.95 -1.21; Ta(s) 5.25 -1.77 -0.54; Ta(s) -0.52 -3.65 -0.50; Ta(s) -3.80 -3.38 -0.89; N(s) -3.49 1.95 0.10"}}, "notes": ["Whatever has over nine atoms other than H is in a wider cell than the rest. Each energy is taken against its own cell's clean slab."], "run_times": ["a search for a fragment's poses with the learned potential PET-MAD (193 atoms): 2,457 s on 16 vCPUs (AMD EPYC).", "a search for a step's saddles with the learned potential PET-MAD (193 atoms): 1,683 s on 16 vCPUs (Intel Xeon).", "rev-vdW-DF2 search for a saddle and its ends in our DFT code, with the learned potential PET-MAD choosing the steps, 2 runs (193 atoms): 3,182 to 6,246 s each on 16 vCPUs (AMD EPYC, Intel Xeon).", "rev-vdW-DF2 relaxation of a slab in our DFT code (168 atoms): 202 s on 16 vCPUs (Intel Xeon).", "rev-vdW-DF2 single point on a slab in our DFT code, with a search for lower electronic states, 2 runs (168 atoms): 214 to 3,663 s each on 16 vCPUs (AMD EPYC, Intel Xeon).", "r²SCAN+rVV10 single point on a slab in our DFT code, with a search for lower electronic states, 2 runs (168 to 193 atoms): 451 to 856 s each on 16 vCPUs (AMD EPYC, Intel Xeon).", "optB88-vdW single point on a slab in our DFT code, with a search for lower electronic states, 2 runs (168 to 193 atoms): 205 to 361 s each on 16 vCPUs (AMD EPYC, Intel Xeon).", "RPBE single point on a slab in our DFT code, with a search for lower electronic states, 2 runs (168 to 193 atoms): 139 to 170 s each on 16 vCPUs (AMD EPYC, Intel Xeon).", "searches for saddles and their ends with a learned potential, and not DFT (193 atoms): 20 s on one shared H100.", "a run of our DFT code that needed more memory (193 atoms): 591 s on 16 vCPUs (AMD EPYC).", "rev-vdW-DF2 single point on a slab in our DFT code, with a search for lower electronic states (193 atoms): 1,462 s on 32 vCPUs (Intel Xeon).", "rev-vdW-DF2 force constants of an adsorbate by finite differences in our DFT code, 5 runs (193 atoms): 2,409 to 8,632 s each on 16 vCPUs (AMD EPYC, Intel Xeon)."]}